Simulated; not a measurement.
{"formula": "FeAsO4", "space_group": "P-1", "property": "relaxed structure and formation energy", "method": {"name": "r²SCAN+U (U = 2.5 eV on Fe)", "program": "dft", "known_error": "On oxides and halides with a U in our tests, it missed measured formation enthalpies by 0.03 eV per atom and volumes by 1% on average. Its competing phases and elements may have used any of our builds. Put on one zero, their energies agreed within 0.13 meV per atom in nine of ten, but about one magnetic run in fifty ended in another state."}, "notes": ["A learned potential took the relaxation's first steps, and DFT finished it. No distortion of lower symmetry was looked for, except any that an order of spins or orbitals brings, so the crystal may be unstable against one.", "The hull is built from a list of measured and predicted phases of these elements, in the same method. Most of those were relaxed by a learned potential and then loosely by DFT, which in a few left the potential's cell as it was.", "The energies of the metals with a U, and of O₂, F₂ and Cl₂, each have a shift that is fitted to measured formation enthalpies.", "A label such as O1 counts that element's sites, in the structure's order.", "The formation energy is relative to Fe's fitted energy, black As (not its usual form) and O₂'s fitted energy.", "Its gap is called direct or indirect in the zone of the magnetic cell, which is twice as large as the crystal's primitive cell and folds its bands.", "In our tests on oxides, the gap in r²SCAN with a U missed measured ones by 0.5 eV on average, and was about as often too wide as too narrow.", "r²SCAN+U can choose the wrong magnetic order, or give one to a crystal that really has none."], "structure": {"cell": {"a": 5.308, "b": 5.394, "c": 6.503, "alpha": 72.18, "beta": 86.59, "gamma": 68.7}, "sites": [["Fe", "2i", 0.2066, 0.2616, 0.2009], ["As", "2i", 0.167, 0.1323, 0.725], ["O", "2i", 0.0834, 0.3593, 0.8774], ["O", "2i", 0.1087, 0.9446, 0.293], ["O", "2i", 0.2594, 0.2873, 0.4846], ["O", "2i", 0.4223, 0.844, 0.865]], "relaxed_in": "r²SCAN+U (U = 2.5 eV on Fe)", "before_relaxation": {"source": "a guess, made by putting other elements into another crystal's structure, and relaxing or resizing it with learned potentials", "space_group": "P-1", "cell": {"a": 5.412, "b": 5.489, "c": 6.513, "alpha": 73.52, "beta": 86.55, "gamma": 66.45}, "sites": [["Fe", "2i", 0.1985, 0.2572, 0.1988], ["As", "2i", 0.1689, 0.1267, 0.7255], ["O", "2i", 0.083, 0.3584, 0.8762], ["O", "2i", 0.099, 0.9554, 0.2827], ["O", "2i", 0.2493, 0.2758, 0.4831], ["O", "2i", 0.4345, 0.8445, 0.8643]]}}, "values": {"formation_energy_eV_per_atom": -1.541, "energy_above_hull_meV_per_atom": 0, "band_gap_eV": 3.07, "gap_is_direct": false, "least_direct_gap_eV": 3.12, "density_g_per_cm3": 3.92, "volume_Å3_per_atom": 13.74, "magnetic_order": "antiferromagnetic", "kind_of_order_is_decided_in_this_method": true, "net_moment_μB_per_formula_unit": 0.0, "dimensions_of_bonding": 3, "is_polar": false, "nearest_neighbours_Å": {"As–O": 1.67, "Fe–O": 1.88}, "neighbours": {"Fe": "5 O at 1.88 to 2.09 Å", "As": "4 O (1 at 1.67, 2 at 1.68 and 1 at 1.72 Å) [AsO₄ tetrahedron, angles 106 to 113°]", "O1": "1 As at 1.72 Å and 2 Fe at 2.00 and 2.09 Å", "O2": "1 As at 1.68 Å and 1 Fe at 1.88 Å (As–O–Fe 137°)", "O3": "1 As at 1.67 Å and 1 Fe at 1.94 Å (As–O–Fe 130°)", "O4": "1 As at 1.68 Å and 1 Fe at 1.90 Å (As–O–Fe 126°)"}, "shortest_distances_of_other_pairs_Å": {"Fe–Fe": 3.27}, "lowest_mixture_of_other_formulas": [{"formula": "Fe4O3(AsO4)2", "space_group": "P-1", "share_of_atoms": 0.708, "formation_energy_eV_per_atom": -1.589, "structure_is_from": "the Materials Project"}, {"formula": "As2O5", "space_group": "P2_12_12_1", "share_of_atoms": 0.292, "formation_energy_eV_per_atom": -1.315, "structure_is_from": "the Materials Project"}], "energy_above_that_mixture_meV_per_atom": -32}, "measured": ["Measured on FeAsO4 (monoclinic, P21/c): density 4.32 g/cm³ (single crystal, specific gravity).", "Measured on FeAsO4 (P21/c): formation enthalpy -899 kJ/mol (298.15 K, calorimetry).", "Measured on FeAsO4 (P21/c): volume 12.36 Å³/atom (diffraction)."], "notes_on_the_results": {"notes": ["Through its 5 O, Fe shares an edge with 1 Fe, and corners with 5 As. Through its 4 O, As shares corners with 5 Fe.", "Another structure of this formula, one from our own calculations in space group Pbcn, lies 1 meV per atom below the crystal, which counts as a tie, and its volume is about 28% smaller.", "Another structure of this formula, a measured one (COD 1544550) in space group P2_1/c, lies 1 meV per atom above the crystal, which counts as a tie, and its volume is about 9% smaller.", "Occupations of the d shells' natural orbitals, out of 1 for each spin, with U = 2.5 eV on Fe: Fe, majority 1.00, 0.99 × 4 and minority 0.24, 0.19, 0.14, 0.10, 0.09."]}, "run_times": {"relaxation_and_ground_state": ["The learned potential PET-OMat, first guess at the structure, which DFT may not use (12 atoms): 14 s on 4 vCPUs (AMD EPYC).", "r²SCAN+U single point, 7 runs (12 atoms): from 10 s (75 k-points, light settings) to 20 s (75 k-points, spin-polarised, light settings) on 4 vCPUs (AMD EPYC), summing to 1.9 min.", "r²SCAN+U single point, 18 runs (spin-polarised): from 6 s (24 atoms, 36 k-points, light settings) to 18 s (12 atoms, 245 k-points) on 16 vCPUs (AMD EPYC), summing to 2.7 min.", "r²SCAN+U relaxation, 2 runs (spin-polarised): 14 s (12 atoms, 60 k-points, 7 steps) and 19 s (24 atoms, 36 k-points, 5 steps) on 16 vCPUs (AMD EPYC).", "r²SCAN+U single point with band energies, 3 runs (24 atoms, 120 k-points, spin-polarised): from 41 s (bands at 112 k-points) to 46 s (bands at 82 k-points) on 16 vCPUs (AMD EPYC), summing to 2.1 min.", "Together these used 94 vCPU-minutes."]}}